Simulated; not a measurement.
{"formula": "C13H14BrN3O2", "space_group": "P-1", "property": "relaxed structure and formation energy", "method": {"name": "r²SCAN+rVV10", "program": "dft", "known_error": "On molecular and organic crystals with hydrogen in our tests, none with a Hubbard U, it put 14 formation energies 0.1 eV per atom below their measured enthalpies, and made volumes 5% too small, on average. Its competing phases and elements may have used any of our builds. Put on one zero, their energies agreed within 0.13 meV per atom in nine of ten, but about one magnetic run in fifty ended in another state."}, "notes": ["The hull is built from a list of measured and predicted phases of these elements, in the same method. Most of those were relaxed by a learned potential and then loosely by DFT, which in a few left the potential's cell as it was.", "The formation energy leaves out zero-point energy, which matters with so much hydrogen, and in our tests those of compounds rich in N–H bonds lay 0.06 to 0.19 eV per atom below their measured enthalpies.", "The cohesive energy is relative to free atoms, and not to free molecules.", "An organic compound can lie far above the hull and still keep, since its bonds change only over high barriers.", "The groups are judged by their atoms' distances, and leave out bonds to metals.", "A label such as C1 counts that element's sites, in the structure's order.", "The formation energy is relative to graphite, H₂ molecules, O₂ molecules, N₂ molecules and solid Br₂.", "Our list of phases has no other structure of this formula, so none was compared.", "In a crystal of molecules, the gap in r²SCAN+rVV10 was typically 35 to 45% narrower than by G₀W₀ in our tests."], "values": {"formation_energy_eV_per_atom": -0.184, "energy_above_hull_meV_per_atom": 212, "cohesive_energy_eV_per_atom": 4.87, "band_gap_eV": 3.41, "gap_is_direct": false, "least_direct_gap_eV": 3.5, "density_g_per_cm3": 1.67, "volume_Å3_per_atom": 9.75, "magnetic_order": "none", "covalent_groups_of_non_metals_per_formula_unit": {"C13H14BrN3O2": 1}, "dimensions_of_bonding": 0, "is_polar": false, "nearest_neighbours_Å": {"H–N": 1.01, "C–H": 1.08, "C–O": 1.22, "C–N": 1.33, "C–C": 1.38, "C–Br": 1.91}, "neighbours": {"C1": "3 C (1 at 1.38, 1 at 1.40 and 1 at 1.51 Å)", "C2, C9 and C10": "1 H at 1.08 Å and 2 C at 1.38 to 1.39 Å (C–C–C 118 to 120°)", "C3": "2 C at 1.38 and 1.40 Å and 1 N at 1.40 Å", "C4": "1 H at 1.09 Å and 3 C (1 at 1.52, 1 at 1.54 and 1 at 1.58 Å)", "C5 and C6": "1 O at 1.22 to 1.24 Å, 1 N at 1.33 to 1.35 Å (O–C–N 123 to 127°) and 1 C at 1.52 to 1.55 Å", "C7": "1 N at 1.47 Å and 3 C (1 at 1.51, 1 at 1.55 and 1 at 1.58 Å)", "C8": "2 C at 1.39 Å (123° apart) and 1 Br at 1.91 Å", "C11": "2 H at 1.09 Å (108° apart) and 2 C at 1.51 and 1.54 Å (C–C–C 104°)", "C12": "2 H at 1.09 and 1.10 Å (108° apart), 1 N at 1.46 Å and 1 C at 1.51 Å (N–C–C 102°)", "C13": "3 H (2 at 1.09 and 1 at 1.10 Å) and 1 N at 1.45 Å", "H1, H3, H4, H5, H7, H8, H9, H10, H11, H13 and H14": "1 C at 1.08 to 1.10 Å", "H2": "1 N at 1.03 Å, facing 1 O at 1.75 Å (N–H···O 160°)", "H6": "1 N at 1.01 Å, facing 1 O at 2.01 Å (N–H···O 153°)", "H12": "1 N at 1.03 Å, facing 1 N at 1.98 Å (N–H···N 161°)", "O1 and O2": "1 C at 1.22 to 1.24 Å", "N1": "1 H at 1.03 Å and 2 C at 1.35 and 1.40 Å (C–N–C 112°)", "N2": "2 H at 1.01 and 1.03 Å (119° apart) and 1 C at 1.33 Å", "N3": "3 C (1 at 1.45, 1 at 1.46 and 1 at 1.47 Å)", "Br": "1 C at 1.91 Å"}, "lowest_mixture_of_other_formulas": [{"formula": "NH3·H2O", "space_group": "Pbca", "share_of_atoms": 0.424, "formation_energy_eV_per_atom": -0.675}, {"formula": "C", "share_of_atoms": 0.394}, {"formula": "NH4Br", "space_group": "P-43m", "share_of_atoms": 0.182, "formation_energy_eV_per_atom": -0.6, "structure_is_from": "the Materials Project"}], "energy_above_that_mixture_meV_per_atom": 212}, "structure": {"cell": {"a": 6.85, "b": 7.404, "c": 13.107, "alpha": 90.26, "beta": 91.69, "gamma": 104.47}, "sites": [["C", "2i", 0.0028, 0.142, 0.2828], ["C", "2i", 0.0527, 0.7513, 0.6417], ["C", "2i", 0.0602, 0.0526, 0.7142], ["C", "2i", 0.0498, 0.3068, 0.1049], ["C", "2i", 0.1464, 0.6514, 0.8644], ["C", "2i", 0.1396, 0.0024, 0.148], ["C", "2i", 0.1339, 0.1962, 0.1915], ["C", "2i", 0.1705, 0.845, 0.5644], ["C", "2i", 0.1802, 0.1453, 0.6381], ["C", "2i", 0.2345, 0.0377, 0.5614], ["C", "2i", 0.2207, 0.4831, 0.0902], ["C", "2i", 0.3458, 0.503, 0.1888], ["C", "2i", 0.4322, 0.2827, 0.3104], ["H", "2i", 0.0093, 0.6006, 0.643], ["H", "2i", 0.0139, 0.2721, 0.8096], ["H", "2i", 0.0208, 0.2205, 0.0357], ["H", "2i", 0.1644, 0.6055, 0.0743], ["H", "2i", 0.2279, 0.2963, 0.6367], ["H", "2i", 0.3099, 0.8827, 0.9402], ["H", "2i", 0.2781, 0.5699, 0.2491], ["H", "2i", 0.3258, 0.1048, 0.4999], ["H", "2i", 0.3111, 0.4608, 0.0264], ["H", "2i", 0.3621, 0.3351, 0.3749], ["H", "2i", 0.4232, 0.1346, 0.322], ["H", "2i", 0.4512, 0.7615, 0.8687], ["H", "2i", 0.4088, 0.6431, 0.6902], ["H", "2i", 0.5024, 0.5816, 0.1814], ["O", "2i", 0.1478, 0.5073, 0.8158], ["O", "2i", 0.2349, 0.9776, 0.074], ["N", "2i", 0.0191, 0.8694, 0.2045], ["N", "2i", 0.3143, 0.7807, 0.8894], ["N", "2i", 0.3402, 0.3093, 0.2123], ["Br", "2i", 0.2496, 0.7017, 0.4592]], "relaxed_in": "r²SCAN+rVV10", "before_relaxation": {"source": "a measured one from the Crystallography Open Database", "space_group": "P-1", "cell": {"a": 6.966, "b": 7.544, "c": 13.409, "alpha": 90.99, "beta": 90.95, "gamma": 106.22}, "sites": [["C", "2i", 0.0044, 0.1436, 0.2792], ["C", "2i", 0.0495, 0.753, 0.6458], ["C", "2i", 0.0591, 0.0481, 0.7179], ["C", "2i", 0.0628, 0.3118, 0.1074], ["C", "2i", 0.1316, 0.6479, 0.8643], ["C", "2i", 0.1371, 0.0083, 0.1452], ["C", "2i", 0.1368, 0.1993, 0.1898], ["C", "2i", 0.1662, 0.8469, 0.5699], ["C", "2i", 0.1787, 0.1402, 0.6436], ["C", "2i", 0.2306, 0.0358, 0.5687], ["C", "2i", 0.2377, 0.4875, 0.0972], ["C", "2i", 0.3569, 0.5011, 0.1925], ["C", "2i", 0.4296, 0.2774, 0.3069], ["H", "2i", 0.009, 0.6247, 0.6462], ["H", "2i", 0.011, 0.222, 0.815], ["H", "2i", 0.0424, 0.2411, 0.0442], ["H", "2i", 0.1889, 0.5951, 0.0896], ["H", "2i", 0.223, 0.2685, 0.644], ["H", "2i", 0.29, 0.847, 0.928], ["H", "2i", 0.2985, 0.5553, 0.2461], ["H", "2i", 0.3099, 0.0941, 0.5171], ["H", "2i", 0.3179, 0.4767, 0.0402], ["H", "2i", 0.3644, 0.3237, 0.3597], ["H", "2i", 0.4108, 0.1474, 0.3147], ["H", "2i", 0.411, 0.764, 0.875], ["H", "2i", 0.4301, 0.6596, 0.6907], ["H", "2i", 0.4943, 0.5736, 0.1845], ["O", "2i", 0.1324, 0.5073, 0.8168], ["O", "2i", 0.2291, 0.9859, 0.0724], ["N", "2i", 0.0186, 0.8767, 0.2014], ["N", "2i", 0.2985, 0.7751, 0.8918], ["N", "2i", 0.3443, 0.3085, 0.2114], ["Br", "2i", 0.2446, 0.7092, 0.4665]]}}, "measured": ["Measured at an unlisted temperature: a = 6.966 Å, b = 7.544 Å, c = 13.409 Å, α = 90.99°, β = 90.95° and γ = 106.22° (Pavlovskaya et al., Beilstein journal of organic chemistry, 2014; COD 4028968). The relaxed volume is 4.9% smaller. In the measured cell, the relaxed fractional coordinates put every atom but H within 0.15 Å of its measured place, and every H within 0.39 Å. A measured place of H is often rough, above all where it was found with X-rays, which hardly see H and put it too near the atom that it is bonded to."], "notes_on_the_results": {"notes": ["DFT reaches this structure both by itself and after a learned potential has taken the relaxation's first steps. No distortion of lower symmetry was looked for, except any that an order of spins or orbitals brings, so the crystal may be unstable against one.", "The strongest bonds, judged by their lengths, form separate C₁₃H₁₄O₂N₃Br groups, and the shortest contact between those is H–O at 1.75 Å. Between atoms other than H it is O–N at 2.75 Å.", "No moments survive from a start with parallel spins.", "The band gap is indirect, from the zone-boundary point k = (0, 0, 0.5) to the zone-boundary point k = (0.5, 0, 0). The least direct gap lies at a point near k = (0.32, 0.1, −0.13). Here k is in the reciprocal axes of the conventional cell."]}, "run_times": {"relaxation_and_ground_state": ["The learned potential PET-MAD, first guess at the structure, which DFT may not use (66 atoms): 34 s on 4 vCPUs (AMD EPYC).", "r²SCAN+rVV10 single point, 2 runs (66 atoms, 18 k-points, spin-polarised): 14 to 37 s each on 16 vCPUs (Intel Xeon).", "r²SCAN+rVV10 relaxation, 4 runs (66 atoms): from 22 s (12 k-points, 5 steps) to 63 s (72 k-points, 2 steps) on 16 vCPUs (Intel Xeon), summing to 2.5 min.", "r²SCAN+rVV10 single point with band energies, 2 runs (66 atoms, 18 k-points): 20 s (bands at 44 k-points) and 44 s (bands at 73 k-points) on 16 vCPUs (Intel Xeon).", "Together these used 74 vCPU-minutes."]}}